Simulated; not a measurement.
{"formula": "Fr2NiPo2", "space_group": "Immm", "property": "refractive index and optical absorption", "method": {"name": "r²SCAN+rVV10 by independent particles, moved to HSE06's gap, without excitons, local fields, phonons or spin–orbit coupling", "program": "dft", "known_error": "In our test on PbTe, whose gap spin–orbit coupling nearly closes, this method falsely made it a solar cell of 28% efficiency."}, "notes": ["If p, d or f levels of Po form a band edge, spin–orbit coupling mixes them, which can brighten a weak or forbidden transition, though not one that parity forbids, and can shrink the spread between polarisations.", "The onsets share the error of HSE06's gap. In our tests on eight compounds of Cr, Fe, Co or Ni without moments, HSE06's gap was always wider than the measured one, by 0.5 to 2.3 eV, about as much as it lay above plain r²SCAN's.", "Coordinates of k are in the reciprocal axes of the conventional cell.", "The remaining notes are on the crystal's structure and ground state.", "Nearly all the compounds of Fr and Po from which the hull is built are copies of like elements' compounds, so a missing competing phase is likelier than usual.", "The ground state's two gaps alone don't show whether spin–orbit coupling has inverted the bands.", "Without spin–orbit coupling, the gap in r²SCAN+rVV10 of a compound of Pb, Bi or Po can be far wider than the real one, as it is in PbTe and Bi₂Te₃.", "With spin–orbit coupling a gap in r²SCAN+rVV10 is usually too narrow, unless the bands are inverted, so it needn't be nearer the real one than the gap without."], "caution": "Some of these results are doubtful; see the notes after them.", "structure": {"cell": {"a": 4.008, "b": 8.609, "c": 11.66}, "sites": [["Fr", "4i", 0, 0, 0.3026], ["Ni", "2b", 0, 0.5, 0.5], ["Po", "4g", 0, 0.2, 0]], "relaxed_in": "r²SCAN+rVV10", "starting_structure": "a guess, made by putting other elements into a structure that learned potentials had estimated from like compounds, and scaling its cell"}, "values": {"refractive_index_at_long_wavelengths": 2.73, "electronic_permittivity": 7.45, "refractive_index_at_589_nm": 4.32, "refractive_index_at_589_nm_by_polarisation": {"along a": 6.09, "along b": 3.62, "along c": 2.39}, "birefringence_at_long_wavelengths": 0.786, "birefringence_at_589_nm": 3.709, "abbe_number": null, "onset_of_direct_absorption_at_1_per_μm_eV": 1.65, "onset_above_band_gap_eV": 0.49, "onset_of_direct_absorption_at_10_per_μm_eV": 2.12, "direct_absorption_at_589_nm_per_μm": 6.2, "efficiency_of_an_ideal_solar_cell_0.5_μm_thick_by_direct_absorption_percent": 19.8}, "ground_state": {"method": "r²SCAN+rVV10", "program": "dft", "energy_above_hull_meV_per_atom": 139, "magnetic_order": "none"}, "notes_on_the_results": {"notes": ["Spin–orbit coupling takes much of HSE06's gap, so this spectrum, which lacks it, may be far from the real one.", "Every transition is moved up by 0.66 eV, which makes the least direct gap 1.46 eV, as in HSE06. The band gap in HSE06 is 1.16 eV, and without phonons nothing is absorbed between the two.", "The transition across r²SCAN+rVV10's least direct gap, at a point near k = (0.24, 0.41, 0.03), is forbidden or nearly so: its Kane energy 2|p|²/m is under 0.01 eV. The first transition at that point whose mean Kane energy is 1 eV or more lies 0.84 eV higher.", "Some polarisation reaches 1 per μm at 1.55 eV, and at 1.68 eV all of them do, a spread of 0.13 eV. By axis, it is first reached at 1.68 eV along a, 1.55 eV along b and 1.63 eV along c.", "Up to 8 eV, the mean ε₂, smoothed by 0.1 eV, has peaks of 12 at 2.3 eV, 8.0 at 4.5 eV and 5.0 at 7.0 eV.", "Light of 589 nm lies above the direct gap, so the index there is the real part of a complex one, which we haven't tested and which can change fast with the wavelength. The mean index doesn't rise from 656 nm to 486, where it is 3.39 and 2.40, so it has no Abbe number.", "Sunlight (AM1.5G) offers 42.0 mA/cm² above the band gap of 1.16 eV, of which a film 500 nm thick on a mirror, with no reflection at its front, absorbs 25.2 by direct transitions. With only the radiative loss of a perfect absorber with that gap, a film's efficiency would be 19.8%. With so indirect a gap a real film also absorbs with a phonon's help, as silicon does, and could be far more efficient.", "Spin–orbit coupling, which is left out, narrows the least direct gap by 0.63 eV, and may move the onsets by as much. The absorption at 589 nm could then be much stronger. A solar cell's efficiency could be far from this one."]}, "run_times": {"this_property": ["HSE06 single point with band energies (5 atoms, 135 k-points, bands at 8 k-points): 33 s on 32 vCPUs (Intel Xeon).", "r²SCAN+rVV10 single point with independent-particle optics, 2 runs (5 atoms, 160 k-points): 52 s (1 k-point for the optics, 15 empty bands) and 7.5 min (40 empty bands, k·p interpolation between the k-points) on 4 vCPUs (Intel Xeon).", "Together these used 51 vCPU-minutes."]}}